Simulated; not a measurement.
{"property": "capture of carriers at a defect's level", "host": "monoclinic HfO₂", "formula": "HfO2", "space_group": "P2_1/c", "defect": "S on a site of O next to Sn on a site of Hf", "symbol": "S_O–Sn_Hf", "level": "(+3/+2)", "lies_on": "site 2 of O's 2 kinds (3 Hf at a mean 2.08 Å in the crystal)", "series": ["Capture at the levels of S_O–Sn_Hf in monoclinic HfO₂", "Capture at the (+3/+2) level of S_O in monoclinic HfO₂, alone and with a neighbouring defect", "Capture at the (+3/+2) level of Sn_Hf in monoclinic HfO₂, alone and with a neighbouring defect"], "method": "Every value is calculated by DFT, and not measured, in our plane-wave PAW DFT code. Each is under its method's name: the screened hybrid HSE06; DD-r²SCAN, which is r²SCAN with a share of 1/ε∞ = 0.22 of unscreened exact exchange; the middle-range hybrid HISS; or plain r²SCAN, whose gap is too narrow. The cell has 144 sites, on r²SCAN's lattice, with one mean-value k-point and smooth cutoffs centred on 510 eV (HSE06 and HISS) and 540 eV (DD-r²SCAN and r²SCAN). Each charge's start came from a search of many sites, shapes and spins in r²SCAN and HSE06, on an earlier build. HSE06 relaxed those starts. To find two states that a downhill path joins, one charge's structure is then given the other charge and relaxed. Each method relaxed both states at those spins, and followed each along the line through the minima, with closed shells kept unpolarised. Lower electronic states were searched for at both minima's structures, and not at the other points. The points take a looser SCF tolerance than the default, which moved a test's energy by under 0.2 meV. Where the carrier leaves its orbital on the defect, the difference of the two curves is extended as a straight line. Levels have Kumagai and Oba's correction (Phys. Rev. B 89, 195205), and count from that method's own band edges. The ions beyond the cell are added, as a second vibration that a point charge displaces, to the relaxation energies, Huang–Rhys factors, light, barriers and cross-sections. Cross-sections follow Alkauskas, Yan and Van de Walle (Phys. Rev. B 90, 075202), on each method's anharmonic curves. All take HSE06's electron–phonon coupling with the bands within 26 meV of the edge, uncorrected for the cell's charge, and a point charge's Sommerfeld factor at HSE06's harmonic mean mass. That analysis is by our own code. There is no spin–orbit coupling, dispersion term, vibrational entropy or narrowing of the gap by vibrations.", "lab_check": {"result": "This kind missed most of the marks that were set before it was compared with measurements. Only its levels passed. The figures are HSE06's, mostly for Si, Ge and GaN, and no gate oxide or silicon nitride was checked.", "levels": "Passed in HSE06 and DD-r²SCAN, and missed in the other two. 55 of 57 were found, and missed by 0.13 eV on average (10% of the gap), and by up to 0.67. DD-r²SCAN's missed by 0.13, HISS's by 0.18 and r²SCAN's by 0.28. Differences within a host missed by 0.14 eV, which is 90% of their mean size, though those over 0.2 eV had the right sign in 93% of pairs. The only three in oxides (Ga₂O₃ and ZnO) were all about 0.4 eV too shallow (34 to 71% of their depth). HSE06's gaps of GaN and AlN are 8% too narrow, and the other hybrids' 5 to 16% too wide. Oxides' gaps may be further off.", "relaxation_energies": "Missed. 20 were too large by 0.17 eV on average (53% of the measured mean), as an offset and not a factor, and the other hybrids' were larger still. In GaN about 0.07 eV of that comes from how the measured ones are defined. Changes within a host were good to 28%, and those over 0.1 eV had the right sign in 96% of pairs. Ten phonon energies were 37% too low, largely as they leave out the ions beyond the cell.", "light": "Missed. All 16 energies were too low, by 0.45 eV on average (17%; DD-r²SCAN's missed by 12% and HISS's by 11%) and by up to 1.3 in ZnO, though changes over 0.2 eV within a host all had the right sign. Ten widths in GaN were within 11% on average, but their order was unreliable.", "cross_sections": "Missed badly. 30 of 44 got a value. The 16 that release under three times their relaxation energy were off by a median factor of 10, and by up to 10⁵. The other 14 were off by a median factor of about 6,000, and by up to 10¹⁰ or more, nearly all too low, as were all 7 at attractive centres.", "barriers": "Missed. The cross-sections' own had a value for only 11, which missed by 0.02 eV on average, or as much as their size. Of the 16 classical barriers on the curves, 8 were under 0.1 eV, and the rest were 0.12 to 2.3 eV. So a high barrier or a small cross-section here doesn't show that the real capture is slow."}, "known_error": "A random sample, of 69 levels of 25 defects, was repeated in HSE06 in a cell about twice as large, at one k-point. In gaps over 2 eV the levels moved by 0.3% of the gap on average, the relaxation energies by 1.5% of their mean and the barriers by 5% of theirs. In narrower gaps those were 1.3%, 7% and 27%, the last mostly in a few cases. Cross-sections typically moved under twofold, but at worst by over 10⁵ (in Ge). By the later, fuller set of those repeats, about one in nine distances between the minima, and one in seven Huang–Rhys factors, moved by 10% or more. Searching 26 crossings in all coordinates changed their barriers by about 20% of their mean, and lowered 5 by over 0.1 eV. In a small cell, VASP's HSE06 repeated 172 sums of the two relaxation energies to 0.3% of their mean in the wider gaps, and to 0.5% in the narrower. In one more it ended in another electronic state, and was 55% higher. A barrier that rests on an extended curve is rough. Searching 61 defects again, with three times the random moves, found a lower state at 7 of their 183 stable charges (4%).", "definitions": "Q is the mass-weighted distance along the straight line from the higher charge's minimum (x = 0) to the lower's (x = 1). A charge's relaxation energy is its energy at the other's structure above its own minimum. Its phonon energy is from the cell's curvature along Q about that minimum, and its Huang–Rhys factor counts the phonons in its relaxation. A barrier on the curves is the least classical energy at which the two states meet, with the carrier at its band's edge. Tunnelling or a crossing off the line can make a real activation energy far lower, and a repulsive centre's field adds to it. Marcus's is (released − λ)²/4λ, for the mean relaxation energy λ, where the two are within twofold. A capture is inverted if it releases more than the final charge's relaxation energy. Light's energies are vertical ones, between the level and that band's edge. They're given where they lie in the gap and both charges keep the carrier on the defect, and don't show that it glows. A width is at half height, for a Gaussian. It takes one vibration along the line for all those in the cell, and so is narrower than they would give wherever soft and stiff ones both take part. A cross-section is for direct capture by many phonons alone, into one final structure, and is the coefficient over √(3kT/m), with the density-of-states mass. It leaves out capture through excited or hydrogen-like states, other vibrations, Auger capture and light, so a real one can be far larger. The carrier is taken to be in its band, though many oxides trap holes by themselves. A host's atom between the sites, with an empty site beside it, has sometimes just swung aside by about 1 Å, with its bonds whole. A small v is a vacancy.", "notes_with_values_in_HSE06_unless_they_name_another_method": ["In this host HSE06 traps a hole with no defect, about 0.11 eV from its band's edge. So a defect binds one only by as much as its level is deeper than that.", "Some of these results are doubtful; see the notes after them."], "band_gap_eV": {"HSE06": 5.72, "DD-r²SCAN": 6.58, "HISS": 6.58, "r²SCAN": 4.59}, "level_above_valence_band_eV": {"HSE06": 0.92, "DD-r²SCAN": 1.33, "HISS": 1.34, "r²SCAN": 0.27}, "distance_between_the_minima_u½Å": {"HSE06": 5.09, "DD-r²SCAN": 5.01, "HISS": 6.01, "r²SCAN": 5.46}, "longest_move_of_an_atom_Å": {"HSE06": 0.43, "DD-r²SCAN": 0.44, "HISS": 0.52, "r²SCAN": 0.45}, "part_of_each_relaxation_energy_from_ions_beyond_the_cell_eV": 0.28, "states": [{"charge": 3, "net_spin_μB": 1, "structure_in_HSE06": "One S lies between the sites, with 2 O at 1.71 to 1.95 Å and 3 Hf at 2.48 to 2.82 Å. One Sn lies on a 7-fold site of Hf, with 6 O at 2.01 to 2.23 Å. A 3-fold site of O is empty, 1.55 Å from the S and 2.26 Å from the Sn. Those two atoms are 3.40 Å apart.", "relaxation_is_a_rough_one_from_an_extended_curve_in": "r²SCAN", "relaxation_energy_eV": {"HSE06": 1.17, "DD-r²SCAN": 1.23, "HISS": 1.33, "r²SCAN": 0.97}, "phonon_energy_meV": {"HSE06": 38, "DD-r²SCAN": 37, "HISS": 47, "r²SCAN": 37}, "Huang_Rhys_factor": {"HSE06": 27.0, "DD-r²SCAN": 29.0, "HISS": 26.0, "r²SCAN": 22.0}}, {"charge": 2, "net_spin_μB": 0, "structure_in_HSE06": "One S lies between the sites, with 1 O at 1.69 Å and 3 Hf at 2.48 to 2.58 Å. One Sn lies on a 7-fold site of Hf, with 6 O at 2.02 to 2.21 Å. A 3-fold site of O is empty, 1.36 Å from the S and 2.26 Å from the Sn. Those two atoms are 3.36 Å apart.", "relaxation_energy_eV": {"HSE06": 1.46, "DD-r²SCAN": 1.61, "HISS": 1.48, "r²SCAN": 1.24}, "phonon_energy_meV": {"HSE06": 28, "DD-r²SCAN": 29, "HISS": 32, "r²SCAN": 28}, "Huang_Rhys_factor": {"HSE06": 45.0, "DD-r²SCAN": 50.0, "HISS": 41.0, "r²SCAN": 38.0}}], "electron_capture": {"reaction": "S_O–Sn_Hf(+3) + e⁻ → S_O–Sn_Hf(+2)", "centre": "attractive", "energy_released_eV": {"HSE06": 4.8, "DD-r²SCAN": 5.25, "HISS": 5.24, "r²SCAN": 4.31}, "barrier_on_the_curves_eV": {"HSE06": "over 2.5", "DD-r²SCAN": "over 2.5", "HISS": "over 2.5", "r²SCAN": "over 2.5"}, "Marcus's_barrier_eV": {"HSE06": 2.32, "DD-r²SCAN": "over 2.5", "HISS": "over 2.5", "r²SCAN": 2.34}, "emitted_light_eV": {"HSE06": 3.34, "DD-r²SCAN": 3.64, "HISS": 3.76, "r²SCAN": 3.08}, "its_width_at_0_K_eV": {"HSE06": 0.42, "DD-r²SCAN": 0.44, "HISS": 0.41, "r²SCAN": 0.4}, "absorbed_light_that_frees_the_carrier_eV": {"DD-r²SCAN": 6.48, "HISS": 6.57}, "doubts_on_the_cross_section": "In HSE06 the capture releases over three times its relaxation energy, where one vibration gives far too little, and other routes usually take over. An attractive centre often captures much faster through its hydrogen-like states.", "direct_multiphonon_cross_section_at_300_K_cm²": {"HSE06": "under 1e-24", "DD-r²SCAN": "under 1e-24", "HISS": "under 1e-24", "r²SCAN": "under 1e-24"}, "in_HSE06": {"coupling_eV_per_u½Å": 0.008, "coupling_taken_at": "S_O–Sn_Hf(+2)", "Sommerfeld_factor_at_300_K": 31.0}}, "hole_capture": {"reaction": "S_O–Sn_Hf(+2) + h⁺ → S_O–Sn_Hf(+3)", "centre": "repulsive", "energy_released_eV": {"HSE06": 0.92, "DD-r²SCAN": 1.33, "HISS": 1.34, "r²SCAN": 0.27}, "barrier_rests_on_an_extended_curve_in": "DD-r²SCAN and r²SCAN", "barrier_on_the_curves_eV": {"HSE06": 0.02, "DD-r²SCAN": 0.0, "HISS": 0.0}, "Marcus's_barrier_eV": {"HSE06": 0.03, "DD-r²SCAN": 0.0, "HISS": 0.0, "r²SCAN": 0.16}, "emitted_light_eV": {"DD-r²SCAN": 0.1}, "absorbed_light_that_frees_the_carrier_eV": {"HSE06": 2.38, "DD-r²SCAN": 2.94, "HISS": 2.82, "r²SCAN": 1.51}, "doubts_on_the_cross_section": "The coupling along the line is very weak, as it is where symmetry forbids it, so other vibrations, or a band just past the edge, may carry the capture. A point charge overstates the repulsion of so heavy or weakly screened a carrier.", "direct_multiphonon_cross_section_at_300_K_cm²": {"HSE06": 3.9e-22, "DD-r²SCAN": 6.2e-22, "HISS": 1.1e-21, "r²SCAN": "under 1e-24"}, "its_range_among_the_hybrids_in_decades": 0.5, "in_HSE06": {"coupling_eV_per_u½Å": 0.001, "coupling_taken_at": "S_O–Sn_Hf(+3)", "Sommerfeld_factor_at_300_K": 6.9e-06, "coefficient_at_300_K_cm³_per_s": 2.6e-15, "cross_section_cm²": {"150 K": 1.1e-23, "450 K": 2e-21}, "its_activation_energy_near_300_K_eV": 0.12}}, "agreement_between_methods": {"the_level_lies": {"in the gap's lower half": "HSE06, DD-r²SCAN, HISS and r²SCAN"}, "the_lower_barrier_on_the_curves_is": {"the hole's": "HSE06, DD-r²SCAN, HISS and r²SCAN"}, "the_electron's_capture_is": {"inverted": "HSE06, DD-r²SCAN, HISS and r²SCAN"}, "the_hole's_capture_is": {"not inverted": "HSE06 and r²SCAN", "inverted": "DD-r²SCAN and HISS"}, "range_of_λ_among_the_hybrids_as_percent_of_its_mean": 8}, "atoms_in_HSE06": {"orbital_that_takes_the_carrier": "By Löwdin's projections at x = 0.5 and one k-point, which can make like atoms differ, it has 41% on S1 (mostly p), 22% on O1 (mostly p), 7% on O2 (mostly p), 6% on Hf1 (mostly d) and 5% on O9 (mostly p), and 3% on the half of the atoms that is furthest from the defect.", "bonds_and_near_distances_that_change_most_Å_from_+3_to_+2": ["O1–S1 1.707 → 2.522", "Hf1–S1 2.823 → 2.478", "Hf5–S1 3.289 → 3.602", "S1–O2 1.951 → 1.688", "Hf4–S1 3.241 → 3.488", "Hf6–S1 3.492 → 3.292"], "columns": "atom | place at x = 0, in Å from the defect's middle | move to x = 1, in Å | moments at x = 0 and 1, in μB | Bader charges likewise", "nearest_atoms": ["S1 | 0.17 -0.28 1.56 | -0.08 0.41 -0.04 | 0.44 0.00 | 0.31 -0.08", "Sn1 | -0.46 -0.23 -1.78 | -0.02 0.02 0.01 | 0.01 0.00 | 2.58 2.58", "O1 | 0.70 -1.87 1.22 | 0.26 -0.34 -0.08 | 0.14 0.00 | -1.24 -1.34", "O2 | -0.04 1.27 2.72 | 0.01 0.03 0.01 | 0.14 0.00 | -1.22 -1.25", "O3 | -1.11 -1.60 -3.10 | 0.00 -0.01 0.00 | 0.00 0.00 | -1.37 -1.37", "O4 | 0.70 1.34 -2.32 | -0.02 0.02 0.01 | 0.00 0.00 | -1.35 -1.34", "O5 | 1.27 -1.13 -1.24 | -0.01 0.02 -0.02 | 0.01 0.00 | -1.34 -1.34", "O6 | -1.71 0.96 -0.63 | -0.10 0.04 -0.06 | 0.02 0.00 | -1.39 -1.39", "O7 | -1.61 0.90 -3.31 | 0.00 -0.01 -0.02 | 0.00 0.00 | -1.39 -1.39", "O8 | -1.50 -1.69 -0.47 | 0.04 0.06 0.01 | 0.01 0.00 | -1.38 -1.38", "Hf1 | -1.00 2.22 0.98 | -0.03 0.04 -0.05 | 0.04 0.00 | 2.73 2.67", "Hf2 | 2.38 -0.54 0.45 | -0.11 -0.10 0.09 | 0.01 0.00 | 2.68 2.69", "O9 | 0.35 -1.29 3.86 | 0.01 0.01 0.00 | 0.09 0.00 | -1.32 -1.35", "Hf3 | -1.42 -0.21 3.60 | 0.01 -0.04 -0.01 | 0.02 0.00 | 2.75 2.74", "Hf4 | -1.01 -3.24 0.93 | 0.15 0.06 0.01 | 0.01 0.00 | 2.76 2.78", "Hf5 | 1.60 -2.77 3.16 | -0.02 0.03 -0.06 | 0.01 0.00 | 2.79 2.77", "Hf6 | 1.66 2.48 3.10 | 0.04 0.04 0.01 | 0.01 0.00 | 2.78 2.77"]}, "curves_in_HSE06": {"columns": "x | Q in u½Å | the cell's energy in eV above its own minimum, of S_O–Sn_Hf(+3) | of S_O–Sn_Hf(+2). Brackets mark a point that the curve leaves out, as one charge's electrons are changing their state there or before it, and a dash one that wasn't obtained.", "points": ["-0.49 | -2.47 | 2.669 | 4.965", "-0.41 | -2.06 | 1.549 | 3.633", "-0.30 | -1.51 | 0.651 | 2.465", "0.00 | 0.00 | 0.000 | 1.172", "0.25 | 1.27 | 0.137 | 0.792", "0.50 | 2.55 | 0.332 | 0.450", "0.75 | 3.82 | 0.546 | 0.136", "1.00 | 5.09 | 0.881 | 0.000", "1.26 | 6.44 | (1.418) | 0.190", "1.46 | 7.46 | (1.859) | 0.616", "1.69 | 8.59 | – | 1.414", "1.91 | 9.74 | – | 2.614"]}, "host_crystal": {"primitive_cell_Å": ["5.1136 0.0000 -0.0068", "0.0000 5.1816 0.0000", "-0.8647 0.0000 5.2237"], "supercell_matrix": [[-1, 2, -1], [1, 2, 1], [2, -1, -1]], "nearest_image_Å": 12.4, "means_over_directions_in_r²SCAN": {"optical_permittivity": 4.55, "static_permittivity": 17.6, "mean_longitudinal_optical_phonon_meV": 83}, "masses_of_one_band_and_valley_in_HSE06": {"electron": {"density_of_states": 1.6, "harmonic_mean": 1.3}, "hole": {"density_of_states": 3.1, "harmonic_mean": 2.7}}}, "notes_on_the_results": {"notes_with_values_in_HSE06_unless_they_name_another_method": ["In S_O–Sn_Hf(+3), S has left its site.", "S_O–Sn_Hf(+3) is never the lowest charge (a negative U), by at least 0.66 eV: +4 and +2 are equal at 1.59 eV from the valence band's edge.", "In S_O–Sn_Hf(+2), S has left its site.", "When the lowest S_O–Sn_Hf(+3) was given an electron, it relaxed to a state 0.21 eV above the lowest S_O–Sn_Hf(+2)."]}, "run_times": ["HSE06 relaxation and search for lower electronic states in our DFT code, 4 runs (144 atoms): 29 to 56 s each on one H100.", "HSE06 in our DFT code: both charges' relaxations, the points of both curves, and the searches for lower electronic states (144 atoms): 245 s on one H100.", "HSE06 relaxation of the perfect supercell, and band edges in the primitive cell, in our DFT code (144 atoms): 19 s on one H200.", "HSE06 electron–phonon couplings with the band edges in our DFT code (144 atoms): 167 s on one H100.", "DD-r²SCAN in our DFT code: both charges' relaxations, the points of both curves, and the searches for lower electronic states (144 atoms): 329 s on one H100.", "DD-r²SCAN relaxation of the perfect supercell, and band edges in the primitive cell, in our DFT code (144 atoms): 17 s on one H200.", "HISS in our DFT code: both charges' relaxations, the points of both curves, and the searches for lower electronic states (144 atoms): 323 s on one H100.", "HISS relaxation of the perfect supercell, and band edges in the primitive cell, in our DFT code (144 atoms): 49 s on one H200.", "r²SCAN in our DFT code: both charges' relaxations, the points of both curves, and the searches for lower electronic states (144 atoms): 1,345 s on 32 vCPUs (AMD EPYC 9755).", "r²SCAN relaxation of the perfect supercell, and band edges in the primitive cell, in our DFT code (144 atoms): 20 s on 32 vCPUs (AMD EPYC)."]}